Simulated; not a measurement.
{"formula": "BaZn2Si2", "space_group": "I4/mmm", "property": "shifts of the vibrations at Γ with pressure", "method": {"name": "harmonic modes at Γ, from force constants by perturbation theory in r²SCAN, in cells with 2% less and more volume, with the shape and atoms relaxed", "program": "The DFT code, with our own scripts for the modes and their slopes", "known_error": "In our only test on a metal, Sb, the slope was nearly twice the measured one, while in 14 insulators without moments, half of 62 measured slopes, all under 10 cm⁻¹ per GPa, were met within 0.4."}, "notes": ["A Grüneisen parameter is −d ln ν/d ln V, and a slope is that times the frequency over the bulk modulus, both at zero pressure and 0 K.", "In our tests, two codes' Grüneisen parameters differed by up to 0.15 for lines above 170 cm⁻¹, and mostly by up to 0.4 for those from 90 to 150, and none under 90 was compared. For a line near 90 cm⁻¹ that pressure softens fast, they were −5.9 and −4.4.", "In our tests on 20 non-magnetic metals in r²SCAN, 1.5 times the k-points along each axis changed the highest line's Grüneisen parameter by 3% or less in 18, and by 10 and 14% in the other two.", "The k-points can move a metal's low modes far: in our tests a denser mesh raised one by half in one metal, and made a large imaginary one real in another."], "caution": "Some of these results are doubtful; see the notes after them.", "structure": {"cell": {"a": 4.492, "c": 10.128}, "sites": [["Ba", "2a", 0, 0, 0], ["Zn", "4d", 0, 0.5, 0.25], ["Si", "4e", 0, 0, 0.3794]], "relaxed_in": "r²SCAN", "starting_structure": "a calculated one from the Materials Project"}, "values": {"highest_mode_slope_cm-1_per_GPa": 8.9, "highest_mode_gruneisen_parameter": 1.62, "least_gruneisen_parameter_of_modes_from_50_cm-1": -0.3, "modes": [{"frequency_cm-1": 80, "symmetry": "Eg", "allowed_in": "Raman", "gruneisen_parameter": -0.3, "slope_cm-1_per_GPa": -0.3, "kinetic_energy_and_motion": "Zn 77%, Si 23%"}, {"frequency_cm-1": 118, "symmetry": "A2u", "allowed_in": "infrared", "gruneisen_parameter": 1.9, "slope_cm-1_per_GPa": 3.3, "kinetic_energy_and_motion": "Ba 57%, Zn 22%, Si 22%"}, {"frequency_cm-1": 121, "symmetry": "Eu", "allowed_in": "infrared", "gruneisen_parameter": 1.9, "slope_cm-1_per_GPa": 3.4, "kinetic_energy_and_motion": "Ba 52%, Zn 47%"}, {"frequency_cm-1": 131, "symmetry": "B1g", "allowed_in": "Raman", "gruneisen_parameter": 1.6, "slope_cm-1_per_GPa": 3.1, "kinetic_energy_and_motion": "Zn 100%"}, {"frequency_cm-1": 217, "symmetry": "Eu", "allowed_in": "infrared", "gruneisen_parameter": 2.19, "slope_cm-1_per_GPa": 7.0, "kinetic_energy_and_motion": "Si 82%; stretches Zn–Si"}, {"frequency_cm-1": 229, "symmetry": "A2u", "allowed_in": "infrared", "gruneisen_parameter": 1.29, "slope_cm-1_per_GPa": 4.4, "kinetic_energy_and_motion": "Si 61%, Zn 38%; stretches Zn–Si"}, {"frequency_cm-1": 238, "symmetry": "Eg", "allowed_in": "Raman", "gruneisen_parameter": 1.84, "slope_cm-1_per_GPa": 6.5, "kinetic_energy_and_motion": "Si 77%, Zn 23%; stretches Zn–Si"}, {"frequency_cm-1": 372, "symmetry": "A1g", "allowed_in": "Raman", "gruneisen_parameter": 1.62, "slope_cm-1_per_GPa": 8.9, "kinetic_energy_and_motion": "Si 100%; stretches Si–Si and Zn–Si"}], "bulk_modulus_GPa": 67, "percent_change_of_axes_for_1_percent_of_volume": {"a": 0.35, "c": 0.31}}, "ground_state": {"method": "r²SCAN", "program": "dft", "energy_above_hull_meV_per_atom": 0, "magnetic_order": "none"}, "notes_on_the_results": {"notes": ["If it's really a metal, free electrons largely hide the infrared lines.", "A separate calculation of its harmonic spectrum, by frozen waves, found no imaginary mode at its own wavevectors.", "The remaining notes are on the crystal's structure and ground state.", "Learned potentials relaxed some other structures of this formula and put them higher, and DFT didn't calculate them, so one may still be lower."]}, "run_times": {"this_property": ["r²SCAN relaxation in a fixed cell, 5 runs (5 atoms, 864 k-points): from 12 s (1 step) to 18 s (3 steps) on 4 vCPUs (AMD EPYC), summing to 71 s.", "r²SCAN DFPT Γ-point phonons with their ground state, 3 runs (5 atoms, 864 k-points): 61 to 84 s each on 16 vCPUs (AMD EPYC), summing to 3.7 min.", "Together these used 64 vCPU-minutes."]}}